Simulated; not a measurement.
{"formula": "LaZnInS3", "space_group": "Pnma", "property": "effective masses", "method": {"name": "r²SCAN without spin–orbit coupling or phonons, as the bare bands' conductivity masses, averaged over each edge's carriers at 300 K", "program": "The DFT code and BoltzTraP2 26.3.1", "known_error": "In our tests against HSE06 with spin–orbit coupling, r²SCAN's mean masses were 8% off for the electrons of 12 semiconductors and 13% off for the holes of nine, which were mostly too light."}, "notes": ["A carrier's mass is the harmonic mean over directions.", "The distance to the next band is the least at one k-point, among the states within 0.1 eV of the edge.", "The remaining notes are on the crystal's structure and ground state.", "The gap in r²SCAN is typically 20 to 30% too narrow, by our tests."], "structure": {"cell": {"a": 11.442, "b": 4.228, "c": 12.042}, "sites": [["La", "4c", 0.0188, 0.25, 0.1733], ["Zn", "4c", 0.2494, 0.25, 0.805], ["In", "4c", 0.1583, 0.25, 0.5199], ["S", "4c", 0.1074, 0.25, 0.9407], ["S", "4c", 0.2815, 0.25, 0.2072], ["S", "4c", 0.4481, 0.25, 0.8387]], "relaxed_in": "r²SCAN", "starting_structure": "a calculated one from the Open Quantum Materials Database"}, "values": {"electron_mass_mₑ": 0.63, "electron_masses_by_direction_mₑ": {"along b": 0.37, "along a": 0.68, "along c": 1.7}, "electron_density_of_states_mass_mₑ": 0.7, "effective_density_of_conduction_states_at_300_K_per_cm3": 1.5e+19, "conduction_bottom_at": "Γ", "distance_to_the_next_conduction_band_eV": 0.14, "hole_mass_mₑ": 0.71, "hole_masses_by_direction_mₑ": {"along c": 0.59, "along b": 0.74, "along a": 0.86}, "hole_density_of_states_mass_mₑ": 0.71, "effective_density_of_valence_states_at_300_K_per_cm3": 1.5e+19, "valence_top_at": "Γ", "distance_to_the_next_valence_band_eV": 0.32}, "ground_state": {"method": "r²SCAN", "program": "dft", "energy_above_hull_meV_per_atom": 100, "magnetic_order": "none"}, "run_times": {"this_property": ["r²SCAN single point with band energies, 6 runs (24 atoms, 20 k-points): from 12 s (bands at 24 k-points) to 2.0 min (bands at 320 k-points) on 16 vCPUs, summing to 5.5 min.", "BoltzTraP2, band interpolation and Boltzmann transport (24 atoms, 6 bands, 326 irreducible k-points): 10 s on 4 vCPUs (AMD EPYC).", "Together these used 88 vCPU-minutes."]}}